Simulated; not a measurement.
{"formula": "ZnCo3Fe8O16", "space_group": "P-4m2", "property": "band gap", "method": {"name": "HSE06, without phonons or spin–orbit coupling", "program": "dft", "known_error": "In our tests on 44 magnetic insulators of 3d metals, HSE06 missed the measured gap, mostly an edge of absorption, by 0.7 eV on average, and was usually too wide."}, "notes": ["Whether the gap is direct is left open, since the calculated cell is nearly 2 copies of a smaller one, whose bands it folds together.", "The remaining notes are on the crystal's structure and ground state.", "r²SCAN+U can choose the wrong magnetic order, or give one to a crystal that really has none."], "structure": {"cell": {"a": 5.977, "c": 8.452}, "sites": [["Zn", "1a", 0, 0, 0], ["Co", "1c", 0.5, 0.5, 0.5], ["Co", "2g", 0, 0.5, 0.2498], ["Fe", "4j", 0.2498, 0, 0.375], ["Fe", "4k", 0.2502, 0.5, 0.8752], ["O", "4j", 0.2306, 0, 0.6152], ["O", "4j", 0.2695, 0, 0.1346], ["O", "4k", 0.2305, 0.5, 0.6348], ["O", "4k", 0.2697, 0.5, 0.1153]], "relaxed_in": "r²SCAN+U (U = 2.3 eV on Co and 2.5 eV on Fe)", "starting_structure": "a calculated one from the Materials Project"}, "values": {"band_gap_eV": 1.74, "gap_type": null, "least_direct_gap_eV": null, "sizes_of_the_largest_moments_within_atomic_spheres_μB": {"Fe": 4.05, "Co": 2.46, "O": 0.3}}, "ground_state": {"method": "r²SCAN+U", "program": "dft", "energy_above_hull_meV_per_atom": 8, "band_gap_eV": 0.98, "magnetic_order": "ferrimagnetic"}, "run_times": {"this_property": ["HSE06 single point with band energies (28 atoms, 32 k-points, bands at 2 k-points, spin-polarised): 2.4 min on 16 vCPUs (AMD EPYC)."]}}